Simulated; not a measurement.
{"formula": "KIn3Cr2O8(OH)6", "space_group": "R-3m", "property": "surface energy and band edges", "of": {"face": "(1 0 -1 7)", "terminations": ["O (out of 3 O), with CrO at 1.52 Å, K (out of KIn2H4) at 2.04 Å, 3 O at 2.34 Å, H at 3.02 Å, In at 3.22 Å, O at 3.63 Å, CrO at 3.89 Å, 2 O (out of 3 O) at 4.11 Å and 2 O at 4.27 Å beneath it as cut", "O (out of 3 O), with H at 0.65 Å, O at 1.27 Å, CrO at 1.52 Å, 2 O at 1.90 Å, In2H4 (out of KIn2H4) at 2.04 Å, 2 O at 2.17 Å, 3 O at 2.34 Å, O at 2.80 Å, H at 3.02 Å, In at 3.22 Å, H at 3.42 Å, O at 3.63 Å, CrO at 3.89 Å, 2 O (out of 3 O) at 4.11 Å and 2 O at 4.27 Å beneath it as cut"]}, "method": {"name": "r²SCAN on a slab", "program": "dft"}, "notes": ["The cut isn't flat, but goes round some atoms.", "The cut breaks 8.3 K–O (2.91 to 3.10 Å) and 3.0 In–O (2.13 to 2.20 Å) bonds per nm², besides 8.3 H···O (2.00 Å) hydrogen bonds, for the two new faces together.", "The slab's two sides differ, so its energy and stress are their means, and any pair of numbers is in the order of the terminations.", "The slab is bare and stoichiometric. A learned potential (PET-OMat) chose its cut.", "The remaining notes are on the crystal's structure and ground state.", "In a chromate or an alkali metal's vanadate, the gap in r²SCAN can be too wide, as four were by 15 to 23% in our tests."], "caution": "Some of these results are doubtful; see the notes after them.", "values": {"mean_surface_energy_J_per_m2": null, "ionisation_energy_eV": null, "electron_affinity_eV": null}, "structure": {"cell": {"a": 7.824, "c": 17.673}, "sites": [["K", "3a", 0, 0, 0], ["In", "9d", 0.5, 0, 0.5], ["Cr", "6c", 0, 0, 0.3169], ["O", "6c", 0, 0, 0.4087], ["O", "18h", 0.1139, 0.8861, 0.7157], ["O", "18h", 0.127, 0.873, 0.1327], ["H", "18h", 0.1385, 0.8615, 0.5519]], "relaxed_in": "r²SCAN", "starting_structure": "a calculated one from the Materials Cloud three-dimensional crystals database, as copied in the data set Massive Atomic Diversity", "slab": {"atoms": 208, "thickness_A": 18.9, "surface_cell": {"a": 7.82, "b": 17.32, "gamma": 103.1}}}, "ground_state": {"method": "r²SCAN", "program": "dft", "energy_above_hull_meV_per_atom": 0, "magnetic_order": "none"}, "notes_on_the_results": {"notes": ["As cut, the slab has an electric field inside, from a polar cut or from charge that passes between its sides, and it wasn't relaxed. Another termination of this face needn't have one. Such a field tilts a slab's levels, and makes its energy depend on its thickness. So its figures are unreliable, and none is given as a value."], "on_the_method": {"known_error": "None applies, since it gives no value."}}, "run_times": {"this_property": ["The learned potential PET-OMat, first guess at the structure, which DFT may not use (26 atoms): 20 s on 4 vCPUs (AMD EPYC).", "The learned potential PET-OMat, screening and relaxations of candidate slabs, 7 runs: from 8 s (at most 128 atoms) to 11 min (at most 128 atoms, 8 faces) on 16 vCPUs, summing to 32 min.", "r²SCAN single point, 17 runs: from 13 s (26 atoms, 42 k-points) to 24 min (208 atoms, 28 k-points, cell with vacuum) on 16 vCPUs (Intel Xeon), summing to 58 min.", "r²SCAN single point, 3 runs: from 19 s (26 atoms, 45 k-points) to 64 s (52 atoms, 4 k-points, cell with vacuum) on 4 vCPUs (Intel Xeon), summing to 1.8 min.", "r²SCAN relaxation in a fixed cell, 3 runs (cell with vacuum): from 44 s (52 atoms, 9 k-points, 6 steps) to 2.2 min (78 atoms, 6 k-points, 10 steps) on 16 vCPUs (Intel Xeon), summing to 4.7 min.", "r²SCAN single point with band energies (78 atoms, 9 k-points, bands at 16 k-points, cell with vacuum): 90 s on 16 vCPUs (Intel Xeon).", "r²SCAN single point with band energies (26 atoms, 3×3×3 k-mesh, bands at 1 k-point): 12 s on 4 vCPUs (Intel Xeon).", "HSE06 single point with band energies (26 atoms, 3×3×3 k-mesh, bands at 2 k-points): 32 s on 16 vCPUs (Intel Xeon).", "HSE06 single point (52 atoms, 4 k-points, cell with vacuum): 96 s on 16 vCPUs (Intel Xeon).", "Together these used 26 vCPU-hours.", "These runs were for 5 cuts of its faces together."]}}